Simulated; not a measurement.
{"formula": "V2OF5", "space_group": "P1", "property": "relaxed structure and formation energy", "method": {"name": "r²SCAN+U (U = 1 eV on V)", "program": "dft", "known_error": "On oxides and halides with a U in our tests, it missed measured formation enthalpies by 0.03 eV per atom and volumes by 1% on average. Its competing phases and elements may have used any of our builds. Put on one zero, their energies agreed within 0.13 meV per atom in nine of ten, but about one magnetic run in fifty ended in another state."}, "notes": ["DFT took every step of the relaxation. No distortion of lower symmetry was looked for, except any that an order of spins or orbitals brings, so the crystal may be unstable against one.", "The hull is built from a list of measured and predicted phases of these elements, in the same method. Most of those were relaxed by a learned potential and then loosely by DFT, which in a few left the potential's cell as it was.", "The energies of the metals with a U, and of O₂, F₂ and Cl₂, each have a shift that is fitted to measured formation enthalpies.", "In our tests on fluorides of Cr and Co, the method favoured the metal's higher valence by about 0.2 eV per metal atom, which bears on the energy above the hull.", "A label such as V1 counts that element's sites, in the structure's order.", "The formation energy is relative to V's fitted energy, O₂'s fitted energy and F₂'s fitted energy.", "In our tests on five chlorides and bromides, the gap in r²SCAN with a U was up to 1.5 eV too narrow. We have tested no fluoride, whose gap may be several eV too narrow.", "r²SCAN+U can choose the wrong magnetic order, or give one to a crystal that really has none."], "caution": "Some of these results are doubtful; see the notes after them.", "values": {"formation_energy_eV_per_atom": -3.038, "energy_above_hull_meV_per_atom": 0, "band_gap_eV": 1.44, "gap_is_direct": false, "least_direct_gap_eV": 1.49, "density_g_per_cm3": 3.52, "volume_Å3_per_atom": 12.54, "magnetic_order": "ferrimagnetic", "kind_of_order_is_decided_in_this_method": false, "net_moment_μB_per_formula_unit": 1.0, "dimensions_of_bonding": 3, "is_polar": true, "nearest_neighbours_Å": {"V–O": 1.64, "V–F": 1.9}, "neighbours": {"V1, V3 and V6": "1 O at 1.64 Å and 5 F at 1.91 to 2.05 Å [VOF₅ octahedron, uneven bonds, angles 82 to 100°]", "V2, V4 and V5": "5 F at 1.90 to 2.00 Å and 1 O at 1.92 to 1.94 Å [VF₅O octahedron, angles 87 to 94°]", "O1, O2 and O3": "2 V (1 at 1.64 and 1 at 1.92 to 1.94 Å) (155° apart)", "F1, F2, F3, F4, F5, F6, F7, F8, F9, F10, F11, F12, F13, F14 and F15": "2 V at 1.90 to 2.05 Å (141 to 155° apart)"}, "shortest_distances_of_other_pairs_Å": {"V–V": 3.48}, "lowest_mixture_of_other_formulas": [{"formula": "V4OF11", "space_group": "C2", "share_of_atoms": 0.5, "formation_energy_eV_per_atom": -3.117, "structure_is_from": "the Materials Project"}, {"formula": "V4O3F9", "space_group": "P1", "share_of_atoms": 0.5, "formation_energy_eV_per_atom": -2.96, "structure_is_from": "the Materials Project"}], "energy_above_that_mixture_meV_per_atom": 0}, "structure": {"cell": {"a": 5.113, "b": 5.102, "c": 13.264, "alpha": 90.24, "beta": 90.07, "gamma": 119.56}, "sites": [["V", "1a", 0, 0, 0], ["V", "1a", 0.0187, 0.9918, 0.5085], ["V", "1a", 0.3538, 0.6375, 0.3342], ["V", "1a", 0.3721, 0.6688, 0.8416], ["V", "1a", 0.677, 0.3321, 0.1752], ["V", "1a", 0.6971, 0.3009, 0.6671], ["O", "1a", 0.4256, 0.4245, 0.2589], ["O", "1a", 0.7199, 0.9255, 0.9235], ["O", "1a", 0.7671, 0.0848, 0.5935], ["F", "1a", 0.0059, 0.3859, 0.7645], ["F", "1a", 0.0126, 0.6022, 0.2596], ["F", "1a", 0.0785, 0.3235, 0.4235], ["F", "1a", 0.1113, 0.7332, 0.9291], ["F", "1a", 0.2884, 0.9163, 0.4226], ["F", "1a", 0.3107, 0.3373, 0.9261], ["F", "1a", 0.3576, 0.0699, 0.089], ["F", "1a", 0.3587, 0.2679, 0.5893], ["F", "1a", 0.4113, 0.9915, 0.757], ["F", "1a", 0.6124, 0.585, 0.7524], ["F", "1a", 0.6209, 0.0066, 0.2598], ["F", "1a", 0.6838, 0.7205, 0.4272], ["F", "1a", 0.7625, 0.6758, 0.0936], ["F", "1a", 0.9687, 0.2742, 0.0909], ["F", "1a", 0.967, 0.6696, 0.5956]], "relaxed_in": "r²SCAN+U (U = 1 eV on V)", "before_relaxation": {"source": "a calculated one from the Materials Project", "space_group": "P1", "cell": {"a": 5.089, "b": 5.089, "c": 13.245, "alpha": 90.31, "beta": 90.02, "gamma": 119.48}, "sites": [["V", "1a", 0, 0, 0], ["V", "1a", 0.0164, 0.9926, 0.5091], ["V", "1a", 0.3527, 0.6402, 0.3342], ["V", "1a", 0.3764, 0.6725, 0.8422], ["V", "1a", 0.671, 0.3331, 0.1758], ["V", "1a", 0.6996, 0.3039, 0.6673], ["O", "1a", 0.4299, 0.4233, 0.2567], ["O", "1a", 0.7123, 0.9203, 0.9208], ["O", "1a", 0.7771, 0.085, 0.5921], ["F", "1a", 0.0121, 0.3868, 0.7649], ["F", "1a", 0.0126, 0.6049, 0.2576], ["F", "1a", 0.0759, 0.3212, 0.4221], ["F", "1a", 0.1075, 0.7299, 0.9277], ["F", "1a", 0.2896, 0.9202, 0.4218], ["F", "1a", 0.3112, 0.3366, 0.9254], ["F", "1a", 0.3518, 0.0647, 0.0891], ["F", "1a", 0.3625, 0.2693, 0.5872], ["F", "1a", 0.4098, 0.9892, 0.7558], ["F", "1a", 0.6154, 0.5873, 0.7513], ["F", "1a", 0.6238, 0.0074, 0.2582], ["F", "1a", 0.6863, 0.7203, 0.4263], ["F", "1a", 0.7521, 0.6697, 0.0914], ["F", "1a", 0.9614, 0.2747, 0.0903], ["F", "1a", 0.9732, 0.6707, 0.5936]]}}, "notes_on_the_results": {"notes": ["Through its 1 O and 5 F, each V shares corners with 6 V (V–O/F–V 141 to 155°).", "Another structure of this formula, one from the Materials Project in space group P3_2, lies 2 meV per atom below the crystal, which counts as a tie, and has nearly the same volume.", "The magnetic order is undecided, since the lowest states are too close to rank with confidence.", "Occupations of the d shells' natural orbitals, out of 1 for each spin, with U = 1 eV on V: V1, majority 0.98, 0.36, 0.35, 0.30, 0.19 and minority 0.28, 0.19, 0.18, 0.17, 0.08; V2, majority 0.95 × 2, 0.21 × 2, 0.13 and minority 0.19, 0.18, 0.09, 0.07 × 2; V3, majority 0.98, 0.37 × 2, 0.30, 0.19 and minority 0.28, 0.18 × 2, 0.17, 0.07; V4, majority 0.95, 0.94, 0.22, 0.20, 0.13 and minority 0.19, 0.18, 0.09, 0.08, 0.07. Other sites are left out.", "The electrons with a U may settle in several states, and this is the lowest that a search found in this cell.", "The band gap is indirect, from the zone-boundary point k = (0.5, 0, −0.5) to the zone-boundary point k = (0, 0.5, 0). Both edges of the gap belong to the majority spin. The least direct gap within one spin lies at the zone-boundary point k = (0.5, 0, −0.5). Here k is in the reciprocal axes of the conventional cell."]}, "run_times": {"relaxation_and_ground_state": ["The learned potential PET-OMat, first guess at the structure, which DFT may not use (24 atoms): 19 s on 4 vCPUs (AMD EPYC).", "r²SCAN+U single point, 122 runs (spin-polarised): from 10 s (24 atoms, 24 k-points, light settings) to 3.6 min (48 atoms, 80 k-points) on 16 vCPUs (AMD EPYC), summing to 72 min.", "r²SCAN+U single point, 2 runs (24 atoms, 40 k-points, light settings): 24 to 34 s each on 4 vCPUs (AMD EPYC).", "r²SCAN+U search for the lowest filling of the orbitals, 4 runs (24 atoms, spin-polarised, light settings): from 33 s to 8.6 min (both of those: 9 k-points) on 4 vCPUs (AMD EPYC), summing to 15 min.", "r²SCAN+U relaxation, 17 runs (spin-polarised): from 34 s (24 atoms, 40 k-points, 3 steps) to 2.2 min (48 atoms, 18 k-points, 9 steps) on 16 vCPUs (AMD EPYC), summing to 21 min.", "r²SCAN+U single point with band energies, 2 runs (24 atoms, 160 k-points, spin-polarised): 42 s (bands at 69 k-points) and 80 s (bands at 132 k-points) on 16 vCPUs (AMD EPYC).", "Together these used 26 vCPU-hours."]}}